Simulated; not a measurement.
{"step": "Ga• + H₂ → Ga–H + H", "site": "a dangling bond on Ga, backed by two As and one O", "place": "0.5 Å into the In₀.₅Ga₀.₅As from interface 1, the upper cation-terminated (001) face of In₀.₅Ga₀.₅As under Al₂O₃", "stack": "Al₂O₃ on cation-terminated In₀.₅Ga₀.₅As(001)", "series": ["a molecule that passivates one dangling bond and frees an H atom (at H114, a dangling bond on Ga, backed by two As and one O) in a stack of Al₂O₃ on cation-terminated In₀.₅Ga₀.₅As(001), by the molecule", "the step X• + H₂ → X–H + H (X is the site's own atom), at the dangling bonds in a stack of Al₂O₃ on cation-terminated In₀.₅Ga₀.₅As(001)"], "model": "The clean cell has 262 atoms and is 11.8 × 11.7 Å in the plane. It repeats 19 Å of In₀.₅Ga₀.₅As and 13 Å of amorphous Al₂O₃, with no vacuum. The cell is a periodic stack of 19 Å of In₀.₅Ga₀.₅As(001), at its own r²SCAN lattice in the plane, and 13 Å of amorphous Al₂O₃, of about 3.2 g/cm³. The alloy is ordered, with In and Ga in alternate planes that are normal to the interface. The channel's two faces have 19 In–O, 14 Ga–O and 2 Ga–H bonds. The film has just enough oxygen to close every shell. The learned potentials NEP89 and PET-MAD melted the film and cooled it over about 140 ps, with restraints that kept the faces' chosen bonds, the layers and a small dipole, and kept it from crystallising. It was chosen from several such quenches for a clean gap and a weak field in the channel, in r²SCAN. r²SCAN made and undid 12 defects in it, to let it settle, and relaxed its atoms and its period. A real interface has many local structures, and this is only one model. The disorder of so small a cell leaves a built-in field of about 0.5 V/nm in the film, in HSE06, which shifts its levels with depth.", "method": "Plane-wave PAW DFT in our DFT code, with waves that fade out about a cutoff of 510 eV and end at 561, the one k-point (¼, ¼, ¼) and 0.01 eV of Gaussian smearing. A model of springs sketched routes for this step, with its possible partners and the sides from which they meet. A learned potential followed those, and proposed 2 routes. The meta-GGA r²SCAN took a single point at each one's top, and relaxed the ends of each, with all atoms free in a fixed lattice. It ran a climbing-image nudged elastic band of five inner images on 1 of them. The screened hybrid HSE06 then relaxed that route's ends and band again. The values in the double range-separated hybrid HISS and the long-range corrected hybrid LC-ωPBE are single points on HSE06's structures. The values in r²SCAN+rVV10 and the GGA RPBE are single points on r²SCAN's structures. The periodic images of each stage's fitted dipole are removed by this study's own model of layered dielectrics. Every functional's start, top and end were solved with a search for lower electronic states. This is one step at one site of one model, and another mechanism can be lower. The energies have no vibrations, tunnelling or temperature.", "known_errors": "Against 10 measured activation energies of H₂'s reaction with dangling bonds and of the H's loss, with zero-point terms, HSE06 was 0.35 eV off on average (16% of their size). That missed our marks, but beat predicting no change between like cases. The others' mean misses were: HISS 0.36 eV (17%), r²SCAN 0.39 eV (18%). At the Si and Ge of a channel, its barriers counted from H₂ in the gas were on average 0.33 eV too low (21%), and its energies to free an H atom 0.48 eV too high (18%). Some of the measured barriers count from H₂ dissolved in the oxide, which could move that first error by 0.1 eV (6%) either way. Those are all in Si, SiGe, SiC or SiO₂, and no other material's, passivant's or step's energy was checked. In 162 cases drawn at random, a wider search from another seed found a top over 0.1 eV lower in r²SCAN for 11, by up to 1.05 eV (65% of its barrier). In 124 cases, VASP's r²SCAN barrier on the same structures differed by 0.01 eV on average (0.9%). A site alone was relaxed once from the clean stack's structure, with no search for lower forms. ", "notes": ["In HSE06 and r²SCAN the H that is given off ends bonded to As96, and not as a free atom.", "The two paths differ in whether O112–Al143 changes, so some of the functionals' spread may come from that.", "In HSE06, HISS, LC-ωPBE, r²SCAN, r²SCAN+rVV10 and RPBE the end has an electron in the stack's own bands, or on atoms further from the site. Its energy then may depend on this thin cell, so no barrier or reaction energy uses it."], "conventions": "The reaction energy is the end's less the start's. Each is this route's own local minimum, with the reactants or the products side by side, and their lowest form can lie well under it. Atoms keep their numbers in the clean stack, but for added ones and the site's own H, which follow those, and z runs across the layers. Each near atom is given in one periodic image, so a bond may cross the cell's edge. An IAO charge is an atom's charge in our DFT code's intrinsic atomic orbitals.", "bonds_in_HSE06": {"broken": ["As96–In99", "In99–O184", "O112–Al143", "H263–H264"], "formed": ["As96–H264", "In99–O137", "Ga102–H263", "Al143–O184"]}, "barrier_eV": {"HSE06": 0.93, "HISS": 0.94, "LC-ωPBE": 0.96, "r²SCAN": 0.87, "r²SCAN+rVV10": 0.89, "RPBE": 0.92}, "eV over the neutral dangling bond alone and H₂ in the gas": {"start": {"HSE06": 0.05, "HISS": 0.02, "LC-ωPBE": 0.01, "r²SCAN": -0.03, "r²SCAN+rVV10": -0.14, "RPBE": 0.22}, "top": {"HSE06": 0.98, "HISS": 0.96, "LC-ωPBE": 0.97, "r²SCAN": 0.84, "r²SCAN+rVV10": 0.75, "RPBE": 1.14}}, "eV over the neutral passivated site alone and a free H atom": {"start": {"HSE06": -1.42, "HISS": -1.33, "LC-ωPBE": -1.18, "r²SCAN": -1.59, "r²SCAN+rVV10": -1.67, "RPBE": -1.54}, "top": {"HSE06": -0.49, "HISS": -0.39, "LC-ωPBE": -0.22, "r²SCAN": -0.72, "r²SCAN+rVV10": -0.78, "RPBE": -0.63}}, "reaction_energy_between_the_separated_parts_eV": {"HSE06": 1.47, "HISS": 1.35, "LC-ωPBE": 1.2, "r²SCAN": 1.56, "r²SCAN+rVV10": 1.53, "RPBE": 1.76}, "agreement_of_the_functionals": {"spread_of_the_barrier": "0.09 eV, or 10% of HSE06's barrier"}, "paths": {"HSE06": {"distance_along_it_angstrom": [0.0, 0.41, 2.88, 3.84, 5.03, 5.5, 6.65], "uncorrected_energy_eV": [0.0, 0.01, 0.29, 0.93, 0.47, 0.38, 0.24], "lengths_angstrom": {"As96–In99": [2.84, 2.84, 2.85, 3.0, 3.4, 3.46, 4.3], "As96–H264": [3.73, 3.41, 3.0, 2.98, 2.22, 1.85, 1.51], "In99–O137": [3.11, 3.12, 3.24, 3.45, 3.12, 2.96, 2.14], "In99–O184": [2.38, 2.38, 2.91, 2.95, 2.98, 2.99, 3.24], "Ga102–H263": [3.04, 3.12, 2.27, 1.64, 1.55, 1.55, 1.56], "O112–Al143": [1.86, 1.86, 2.36, 2.68, 2.69, 2.69, 2.74], "Al143–O184": [2.59, 2.58, 1.92, 1.83, 1.84, 1.84, 1.83], "H263–H264": [0.75, 0.75, 0.77, 1.41, 2.82, 3.24, 3.75]}}, "r²SCAN": {"distance_along_it_angstrom": [0.0, 1.17, 2.53, 3.5, 4.52, 5.69, 6.6], "uncorrected_energy_eV": [0.0, 0.06, 0.26, 0.87, 0.57, 0.42, 0.3], "lengths_angstrom": {"As96–In99": [2.84, 2.86, 2.86, 2.97, 3.34, 3.59, 4.23], "As96–H264": [3.73, 3.41, 3.13, 3.05, 2.43, 1.73, 1.51], "In99–O137": [3.11, 3.09, 3.2, 3.48, 3.2, 2.55, 2.16], "In99–O184": [2.39, 2.39, 2.51, 2.7, 2.77, 2.81, 3.08], "Ga102–H263": [3.13, 2.65, 2.22, 1.63, 1.55, 1.55, 1.55], "Al143–O184": [2.59, 2.58, 2.36, 2.03, 2.03, 2.14, 2.0], "H263–H264": [0.75, 0.75, 0.77, 1.45, 2.64, 3.48, 3.78]}}}, "hydrogen's_vibrations_in_r²SCAN": {"moving_atoms_with_all_others_held": ["H263", "H264"], "harmonic_modes_per_cm": {"start": [134, 174, 211, 218, 314, 4351], "top": ["883i", 520, 556, 662, 1056, 1528], "end": [517, 526, 539, 616, 1933, 2166], "H₂ in the gas": [4437]}, "zero_point_energy_to_add_eV": {"barrier": {"H": -0.067, "D": -0.047}, "top_over_H₂_in_the_gas": {"H": -0.01, "D": -0.01}, "reverse_barrier": {"H": -0.122, "D": -0.087}, "reaction_energy": {"H": 0.056, "D": 0.039}}}, "rates": {"about": "Estimates as (kT/h) exp(−barrier/kT), with any zero-point term above, and with no entropy or tunnelling. They are for atoms that already lie as at that end, so the supply of a reactant isn't in them. A barrier under 0.15 eV has none, nor has a path with no top between its ends, or an end that is held or that lies over a dip. The isotope ratio is from the harmonic partition functions of the modes above. An error of 0.1 eV is a factor of 18 at 125 °C, and of 6 at 400 °C.", "forward at 125 °C": {"log10_per_second": {"HSE06": 2.0, "HISS": 1.9, "LC-ωPBE": 1.6, "r²SCAN": 2.8, "r²SCAN+rVV10": 2.5, "RPBE": 2.1}, "spread_in_decades": 1.2, "rate_over_that_with_D_for_every_moving_H": 3.9}, "forward at 400 °C": {"log10_per_second": {"HSE06": 6.7, "HISS": 6.6, "LC-ωPBE": 6.5, "r²SCAN": 7.1, "r²SCAN+rVV10": 7.0, "RPBE": 6.8}, "spread_in_decades": 0.6, "rate_over_that_with_D_for_every_moving_H": 2.7}}, "electrons_in_HSE06": {"gap of In₀.₅Ga₀.₅As, eV": 0.52, "start": {"iao_charges": {"H263": 0.0, "H264": 0.01, "Ga102": 0.37}, "hirshfeld_spins": {"Ga102": 0.41, "As94": 0.1, "As93": 0.09}, "localised orbitals over the valence edge of In₀.₅Ga₀.₅As": [{"eV": 0.29, "spin": "up", "filling": 1.0, "largest_shares": {"Ga102": 0.33, "As93": 0.11, "As94": 0.11}}, {"eV": 1.35, "spin": "down", "filling": 0.0, "largest_shares": {"Ga102": 0.19, "As94": 0.07, "As93": 0.06, "O108": 0.03}}]}, "top": {"iao_charges": {"H263": -0.09, "H264": -0.05, "Ga102": 0.45}, "hirshfeld_spins": {"As96": 0.3, "H264": 0.14, "Ga102": 0.07, "In99": 0.07}, "localised orbitals over the valence edge of In₀.₅Ga₀.₅As": [{"eV": 0.26, "spin": "down", "filling": 0.0, "largest_shares": {"As96": 0.26, "H264": 0.15, "H263": 0.06, "As80": 0.05}}]}, "end": {"iao_charges": {"H263": -0.12, "H264": 0.01, "Ga102": 0.4}, "hirshfeld_spins": {"In97": 0.05, "In103": 0.04, "Ga102": 0.04, "As93": 0.03}}}, "ends_in_HSE06": {"start": [{"atom": "H263", "bonds_angstrom": {"H264": 0.747}}, {"atom": "H264", "bonds_angstrom": {"H263": 0.747}}, {"atom": "Ga102", "bonds_angstrom": {"O108": 1.913, "As94": 2.498, "As93": 2.651}, "bond_angles_degrees": [104.1, 106.5, 120.5]}], "end": [{"atom": "H263", "bonds_angstrom": {"Ga102": 1.558}}, {"atom": "H264", "bonds_angstrom": {"As96": 1.508}}, {"atom": "Ga102", "bonds_angstrom": {"H263": 1.558, "O108": 1.916, "As94": 2.452, "As93": 2.574}, "bond_angles_degrees": [103.2, 104.8, 107.9, 109.0, 113.0, 119.2]}]}, "near_atoms_in_HSE06_angstrom": {"start": {"H264": [-1.18, 0.84, 1.65], "H263": [-1.47, 0.24, 1.31], "In99": [1.85, 1.03, 0.01], "O111": [2.05, -0.53, 1.47], "Ga102": [-1.66, -2.38, -0.22], "As96": [-0.11, 2.3, -1.61], "O184": [1.31, 1.82, 2.19], "As93": [-2.84, -0.56, -1.73], "Al202": [1.81, 0.36, 2.96], "Ga88": [-1.49, 0.94, -3.23], "O105": [2.87, 2.85, -0.12], "O231": [0.96, -2.65, 2.53], "Al145": [2.5, -2.19, 1.79], "O155": [0.47, -0.25, 3.95], "As94": [-0.11, -3.57, -1.79], "Al147": [-0.19, -1.87, 3.66], "O182": [-1.92, -2.06, 3.18], "Al143": [2.71, 3.82, 1.32], "In103": [-4.12, 1.31, -0.49], "O106": [-3.14, 3.02, 0.1], "Ga104": [-1.75, 3.95, -0.78], "O162": [1.02, 4.19, 1.57], "O108": [-2.68, -3.74, 0.66], "Al207": [0.53, 3.19, 3.06], "O115": [-4.45, 0.68, 1.5], "O136": [-0.59, 2.23, 4.18], "Al241": [-2.49, -3.7, 2.48], "O137": [4.7, 0.86, 1.24], "In83": [1.3, 3.86, -3.22], "O173": [-3.3, 3.05, 2.91], "O229": [-3.56, 0.28, 4.06], "Al170": [-4.29, 1.55, 3.07], "O112": [4.16, 4.86, 0.81]}, "top, those over 0.1 Å from the start": {"H264": [0.0, 0.0, 0.0], "H263": [-0.71, -1.15, 0.39], "In99": [1.72, 0.7, -0.24], "O111": [2.18, -0.46, 1.54], "Ga102": [-1.63, -2.31, -0.34], "As96": [-0.23, 2.38, -1.78], "O184": [1.37, 1.94, 2.41], "Al202": [1.89, 0.41, 3.01], "Ga88": [-1.57, 0.89, -3.29], "O105": [2.71, 2.61, -0.07], "Al143": [2.3, 3.23, 1.49], "O162": [0.81, 4.12, 1.6], "O108": [-2.62, -3.6, 0.65], "Al207": [0.4, 3.29, 3.21], "O136": [-0.67, 2.29, 4.24], "O137": [4.83, 0.91, 1.25], "O112": [4.37, 4.77, 0.76]}, "end, those over 0.1 Å from the start": {"H264": [0.34, 1.71, -0.82], "H263": [-0.88, -1.47, 0.75], "In99": [3.04, 0.61, -0.03], "O111": [2.16, -0.49, 1.53], "As96": [-0.33, 2.48, -1.93], "O184": [1.38, 1.95, 2.41], "Ga88": [-1.63, 0.82, -3.34], "O105": [2.81, 2.67, -0.06], "As94": [-0.16, -3.67, -1.72], "Al143": [2.27, 3.25, 1.48], "Ga104": [-1.84, 4.05, -0.79], "O162": [0.78, 4.11, 1.57], "Al207": [0.39, 3.29, 3.2], "O136": [-0.67, 2.29, 4.24], "In83": [1.39, 3.92, -3.35], "O112": [4.39, 4.83, 0.77]}}, "other_routes_in_r²SCAN": ["Its end relaxed to quite another structure."], "run_times": ["r²SCAN relaxation in our DFT code (262 atoms): 176 s on 16 vCPUs (AMD EPYC).", "r²SCAN single point with a search for lower states in our DFT code, 5 runs (261 to 263 atoms): 114 to 346 s each on 32 vCPUs (AMD EPYC, Intel Xeon).", "sketches of the reaction's routes from a model of springs: 6 s on 2 vCPUs (AMD EPYC).", "searches for saddles and their ends with a learned potential, and not DFT (263 atoms): 36 s on one shared H100.", "r²SCAN single point in our DFT code, 2 runs (263 atoms): 133 to 238 s each on 16 vCPUs (AMD EPYC, Intel Xeon).", "r²SCAN relaxation of a reaction's end in our DFT code, 5 runs (261 to 263 atoms): 289 to 925 s each on 16 vCPUs (AMD EPYC, Intel Xeon).", "r²SCAN elastic band in our DFT code (263 atoms): 1,983 s on 32 vCPUs (AMD EPYC).", "HSE06 relaxation in our DFT code (262 atoms): 330 s on 32 vCPUs (AMD EPYC).", "HSE06 single point with a search for lower states in our DFT code, 5 runs (261 to 263 atoms): 55 to 100 s each on one H200.", "HSE06 relaxation of a reaction's end in our DFT code, 3 runs (261 to 263 atoms): 32 to 41 s each on one H200.", "HSE06 elastic band in our DFT code (263 atoms): 507 s on one H200.", "HISS single point with a search for lower states in our DFT code, 4 runs (261 to 263 atoms): 71 to 98 s each on one H200.", "HISS single point with a search for lower states in our DFT code (262 atoms): 74 s on one H100.", "RPBE single point with a search for lower states in our DFT code, 5 runs (261 to 263 atoms): 92 to 320 s each on 32 vCPUs (AMD EPYC, Intel Xeon).", "r²SCAN+rVV10 single point with a search for lower states in our DFT code, 5 runs (261 to 263 atoms): 99 to 438 s each on 32 vCPUs (AMD EPYC, Intel Xeon).", "LC-ωPBE single point with a search for lower states in our DFT code, 5 runs (261 to 263 atoms): 111 to 277 s each on one H200.", "r²SCAN displacements of hydrogen in our DFT code, 3 runs (263 atoms): 1,117 to 2,198 s each on 16 vCPUs (AMD EPYC, Intel Xeon)."]}